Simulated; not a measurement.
{"formula": "Tl3Sc3PaS8", "space_group": "R-3m", "property": "lattice thermal conductivity", "of": {"temperature_K": 600}, "method": {"name": "the phonons' Boltzmann equation with three-phonon, four-phonon and isotope scattering but none by spins, and wave-like tunnelling between branches, on forces from r²SCAN+rVV10", "program": "The DFT code, phono3py 4.13 and FourPhonon 1.3, with our own scripts for the force constants", "known_error": "In our test of r²SCAN near 300 K on 7 crystals with such strongly damped phonons, it was typically a factor of 1.4 from the measured value, and mostly too low. None of those was a metal or a magnet, or held hydrogen."}, "notes": ["The crystal is taken as perfectly ordered, and any mixing of its elements on one kind of site, as in a solid solution, would usually lower the conductivity, and greatly if their masses differ widely.", "The conductivity is a mean over directions, for the perfect lattice as it is at 0 K, whether or not that survives to this temperature.", "The force constants were fitted to the forces in 42 randomly displaced supercells, without the long-range forces of Born charges, for which the crystal's gap in r²SCAN+rVV10 is too narrow.", "The strongest bonds set the cubic forces' share, which says little of a loosely held atom.", "The carriers' medians are weighted by the heat that each mode carries, and that of the free path needn't be the product of the other two. These medians follow whichever modes still carry the heat, so more scattering can raise them.", "The carriers' speed along a direction is only its part that way, and the figures that name no direction are of the mean.", "Branches are counted from the lowest at each wavevector.", "The phonons' mesh has 441 wavevectors, and a listed mode's share of the heat is that of all its equivalent wavevectors together. The modes nearest Γ also stand for the longer waves that the mesh misses, so their shares, and those of the lowest frequencies, depend on the mesh. The four-phonon rates are sampled at random, so the lifetime and share of a mode that is scattered mostly that way can be far off.", "Tunnelling between branches is in the conductivity, and is left out of the shares of the heat and of the medians.", "The heat capacity and the diffusivity too are the vibrations' alone.", "Pa is taken as one isotope, and the defects that radioactive decay leaves in a real crystal, which lower its conductivity, are left out.", "Wavevectors q are in the reciprocal axes of the conventional cell.", "The vibrations are calculated without spin–orbit coupling, which can shift them with such heavy atoms.", "The remaining notes are on the crystal's structure and ground state.", "Few compounds of Pa have been made, so a missing competing phase is likelier than usual.", "A partly filled 5f shell has several states in r²SCAN, and a calculation can end in one that is up to 0.1 eV per atom above the lowest, with another gap and another ranking of the magnetic orders.", "r²SCAN puts the filled 5f levels of protactinium too high and the empty ones too low, so the real gap may be much wider than r²SCAN's.", "The ground state's band edges weren't searched for again with spin–orbit coupling, so its gap with that may be too wide. The ground state's two gaps alone don't show whether spin–orbit coupling has inverted the bands.", "With spin–orbit coupling a gap in r²SCAN+rVV10 is usually too narrow, unless the bands are inverted, so it needn't be nearer the real one than the gap without.", "r²SCAN+rVV10 can choose the wrong magnetic order, or give one to a crystal that really has none."], "caution": "Some of these results are doubtful; see the notes after them.", "structure": {"cell": {"a": 7.637, "c": 22.379}, "sites": [["Tl", "9d", 0.5, 0, 0.5], ["Sc", "9e", 0.5, 0, 0], ["Pa", "3a", 0, 0, 0], ["S", "6c", 0, 0, 0.2709], ["S", "18h", 0.1602, 0.8398, 0.602]], "relaxed_in": "r²SCAN+rVV10", "starting_structure": "a calculated one from the Alexandria database"}, "values": {"conductivity_W_per_m_K": 0.69, "conductivity_by_axis_W_per_m_K": {"a": 0.85, "b": 0.85, "c": 0.36}, "isotopically_pure_conductivity_W_per_m_K": 0.69, "conductivity_in_100_nm_grains_W_per_m_K": 0.65, "conductivity_by_axis_within_one_100_nm_grain_W_per_m_K": {"a": 0.82, "b": 0.82, "c": 0.33}, "frequency_below_which_heat_is_carried_in_100_nm_grains_cm-1": {"50%": 71, "90%": 253}, "percent_of_heat_by_the_lowest_three_branches_in_100_nm_grains": 26, "lattice_thermal_diffusivity_mm2_per_s": 0.42, "isochoric_heat_capacity_MJ_per_m3_K": 1.62, "heat_carriers": {"median_free_path_nm": 3.0, "median_speed_km_per_s": 1.6, "median_lifetime_ps": 2.0, "percent_of_heat_capacity_that_carries_half_the_heat": 3.7}, "heat_carriers_along_the_best_direction": {"median_speed_km_per_s": 1.3, "median_lifetime_ps": 1.7, "percent_of_heat_capacity_that_carries_half_the_heat": 2.4}, "heat_carriers_along_the_worst_direction": {"median_speed_km_per_s": 1.0, "median_lifetime_ps": 5.6, "percent_of_heat_capacity_that_carries_half_the_heat": 0.37}, "frequency_below_which_heat_is_carried_cm-1": {"50%": 68, "90%": 249}, "percent_of_heat_by_frequency_cm-1": {"0 to 50": 36, "50 to 100": 30, "100 to 150": 11, "150 to 200": 7, "200 to 250": 6, "250 to 300": 7, "over 300": 3}, "percent_of_heat_by_branch": {"1": 10, "2": 14, "3": 6, "4": 2, "5": 0, "6": 1, "7 to 45": 66}, "modes_that_carry_the_most_heat": [{"branch": 2, "at": "q = (1/7, 0, 0)", "equivalent_wavevectors": 6, "frequency_cm-1": 17, "speed_km_per_s": 2.0, "lifetime_ps": 15, "percent_of_heat": 4.2}, {"branch": 2, "at": "q = (0, 1/7, 1/3)", "equivalent_wavevectors": 6, "frequency_cm-1": 17, "speed_km_per_s": 1.7, "lifetime_ps": 22, "percent_of_heat": 3.5}, {"branch": 3, "at": "q = (0, 0, 1/3)", "equivalent_wavevectors": 2, "frequency_cm-1": 17, "speed_km_per_s": 3.4, "lifetime_ps": 16, "percent_of_heat": 2.8}, {"branch": 1, "at": "q = (0, 1/7, 1/3)", "equivalent_wavevectors": 6, "frequency_cm-1": 16, "speed_km_per_s": 1.6, "lifetime_ps": 15, "percent_of_heat": 2.1}, {"branch": 3, "at": "q = (1/7, 0, 0)", "equivalent_wavevectors": 6, "frequency_cm-1": 26, "speed_km_per_s": 2.4, "lifetime_ps": 4.5, "percent_of_heat": 1.8}, {"branch": 1, "at": "q = (1/7, 0, 0)", "equivalent_wavevectors": 6, "frequency_cm-1": 14, "speed_km_per_s": 1.8, "lifetime_ps": 6.0, "percent_of_heat": 1.3}, {"branch": 2, "at": "q = (1/7, 0, 1/3)", "equivalent_wavevectors": 6, "frequency_cm-1": 21, "speed_km_per_s": 1.9, "lifetime_ps": 6.8, "percent_of_heat": 1.2}, {"branch": 1, "at": "q = (1/7, 0, 1/3)", "equivalent_wavevectors": 6, "frequency_cm-1": 19, "speed_km_per_s": 1.8, "lifetime_ps": 6.7, "percent_of_heat": 1.1}], "heat_capacity_weighted_anharmonic_linewidth_percent_of_frequency": 6.0, "that_linewidth_without_four_phonon_scattering_percent": 3.1, "cubic_forces_at_classical_thermal_displacements_percent_of_harmonic": 26, "four_phonon_percent_of_heat_carrying_phonons_scattering": 28, "tunnelling_percent_of_conductivity": 33}, "ground_state": {"method": "r²SCAN+rVV10", "program": "dft", "energy_above_hull_meV_per_atom": 38, "magnetic_order": "antiferromagnetic", "kind_of_order_is_decided_in_this_method": false}, "notes_on_the_results": {"notes": ["Those differ slightly, which adds to the error of any difference between the runs, and can by itself fail a check.", "The forces are those of the antiferromagnetic state that was calculated, at 0 K. Its spins then have less symmetry than the crystal, so the fit averages the force constants over their domains, and misses the harmonic forces by 2.0%. Heat that the spins carry is left out, and so is their scattering of phonons. That scattering would lower the lattice's part, above all where the spins are disordered. In our test at 300 K, MnF₂, MnO and MnTe, and NiO and Fe₂O₃ with a U, came out at 0.7 to 1.4 times their measured conductivities, but Cr₂O₃ at 3.4 times.", "The conductivity would be 43% higher without four-phonon scattering, and unchanged in the relaxation-time approximation.", "Our own correction for the longest sound waves, which phono3py's mesh samples poorly, gives 5% of the conductivity.", "The grains' walls are taken to scatter every phonon. The conductivity in grains includes 0.23 W/(m K) of tunnelling, which was calculated again with the walls' scattering added to the modes' widths. The values by axis within one grain include tunnelling.", "Tunnelling isn't calculated again for the mean values without four-phonon scattering and with one isotope of each element, but is held at 0.23 W/(m K).", "By the fitted force constants, the lowest optical mode at Γ is 25 cm⁻¹, moving the atoms mostly perpendicular to c, with 100% of its kinetic energy on Tl; and the lowest mode of the waves that double the cell, at q = (0, 0, 3/2), is 25 cm⁻¹, moving the atoms mostly perpendicular to c, with 100% of its kinetic energy on Tl. Under 40 cm⁻¹ the fit can be off by tens of cm⁻¹, and can hide a weak instability. A mode can be low because its atoms are heavy, so these shares needn't show which atom is held most loosely.", "At 600 K its phonons are strongly damped. Heat then also shifts their frequencies, which is left out, and can change the value by a third or more.", "A separate calculation of its harmonic spectrum, by frozen waves, found no imaginary mode at its own wavevectors.", "The remaining notes are on the crystal's structure and ground state.", "The ground state's moments on protactinium are the spins alone, without the orbital moments that spin–orbit coupling brings. The real moments on protactinium, and their order, may be quite different, or they may vanish.", "The magnetic order is undecided, since the states that were compared may fill their orbitals differently."]}, "run_times": {"this_property": ["Drawing of randomly displaced supercells: 2 s on 4 vCPUs (AMD EPYC).", "r²SCAN+rVV10 single point, 42 runs (spin-polarised): from 3.6 min (150 atoms, 2×2×2 k-mesh) to 23 min (120 atoms, 18 k-points) on 16 vCPUs, summing to 6.2 h.", "r²SCAN+rVV10 single point, 2 runs (150 atoms, 18 k-points, spin-polarised): 11 min each on 32 vCPUs (Intel Xeon).", "r²SCAN+rVV10 single point, 3 runs (spin-polarised): from 24 min (120 atoms, 2×2×2 k-mesh) to 49 min (150 atoms, 2×2×2 k-mesh) on 32 vCPUs (Intel Xeon), summing to 1.9 h.", "r²SCAN+rVV10 single point (150 atoms, 6 k-points, spin-polarised): 2.8 h on 16 vCPUs (Intel Xeon).", "phono3py and FourPhonon, phonon Boltzmann transport with three-phonon scattering and randomly sampled four-phonon processes, after a fit of force constants to given forces (15 atoms, 441 three-phonon q-points): 2.4 min on 16 vCPUs (Intel Xeon).", "Together these used 219 vCPU-hours."]}}